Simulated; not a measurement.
{"formula": "TaNS", "space_group": "R-3m", "property": "relaxed structure and formation energy", "method": {"name": "r²SCAN+rVV10", "program": "dft", "known_error": "On layered crystals in our tests, it missed measured formation enthalpies by 0.08 eV per atom and volumes by 1.9% on average. Its competing phases and elements may have used one too. Put on one zero, their energies agreed within 0.13 meV per atom in nine of ten, but about one magnetic run in fifty ended in another state."}, "notes": ["The values with spin–orbit coupling rest on a further run, with no atom moved. All the others leave it out.", "The hull is built from a list of measured and predicted phases of these elements, in the same method. Most of those were relaxed by a learned potential and then loosely by DFT, which in a few left the potential's cell as it was.", "In our tests the cohesive energies of 22 transition metals missed by 0.4 eV per atom on average, and a compound carries its elements' errors in proportion.", "The formation energy is relative to bcc Ta, N₂ molecules and orthorhombic S₈."], "caution": "Some of these results are doubtful; see the notes after them.", "structure": {"cell": {"a": 3.433, "c": 27.318}, "sites": [["Ta", "6c", 0, 0, 0.217], ["N", "6c", 0, 0, 0.1384], ["S", "6c", 0, 0, 0.391]], "relaxed_in": "r²SCAN+rVV10", "before_relaxation": {"source": "a calculated one from the Alexandria database", "space_group": "R-3m", "cell": {"a": 3.273, "c": 36.891}, "sites": [["Ta", "6c", 0, 0, 0.234], ["N", "6c", 0, 0, 0.1205], ["S", "6c", 0, 0, 0.3873]]}}, "values": {"formation_energy_eV_per_atom": -1.269, "energy_above_hull_meV_per_atom": 0, "cohesive_energy_eV_per_atom": 6.67, "band_gap_eV": 1.03, "gap_is_direct": true, "least_direct_gap_eV": 1.03, "density_g_per_cm3": 8.11, "volume_Å3_per_atom": 15.49, "magnetic_order": "none", "formation_energy_with_spin_orbit_eV_per_atom": -1.263, "band_gap_with_spin_orbit_eV": 0.95, "least_direct_gap_with_spin_orbit_eV": 0.95, "dimensions_of_bonding": 2, "is_polar": false, "nearest_neighbours_Å": {"Ta–N": 2.07, "Ta–S": 2.55}, "neighbours": {"Ta": "4 N (3 at 2.07 and 1 at 2.15 Å) and 3 S at 2.55 Å", "N": "4 Ta (3 at 2.07 and 1 at 2.15 Å)", "S": "3 Ta at 2.55 Å"}, "shortest_distances_of_other_pairs_Å": {"Ta–Ta": 3.39}, "lowest_mixture_of_other_formulas": [{"formula": "Ta3N5", "space_group": "Cmcm", "share_of_atoms": 0.533, "formation_energy_eV_per_atom": -1.315, "structure_is_from": "the Materials Project"}, {"formula": "TaS3", "space_group": "P2_1/m", "share_of_atoms": 0.267, "formation_energy_eV_per_atom": -0.964, "structure_is_from": "the Materials Project"}, {"formula": "TaS2", "space_group": "P6_3/mmc", "share_of_atoms": 0.2, "formation_energy_eV_per_atom": -1.209, "structure_is_from": "the Materials Project"}], "energy_above_that_mixture_meV_per_atom": -68}, "notes_on_the_results": {"notes": ["DFT reaches this structure both by itself and after a learned potential has taken the relaxation's first steps. No distortion of lower symmetry was looked for, except any that an order of spins or orbitals brings, so the crystal may be unstable against one.", "The crystal's relaxation moved far from the starting structure.", "Through its 4 N and 3 S, Ta shares edges with 9 Ta.", "The strongest bonds, judged by their lengths, form layers, and the shortest contact between those is S–S at 3.72 Å.", "Another structure of this formula, one from the Materials Project in space group P4/nmm, lies 170 meV per atom above the crystal.", "The relaxed crystal is itself among the listed phases, one from our own calculations.", "No moments survive from a start with parallel spins.", "The band gap is direct, at the zone-boundary point k = (0, 0, 1.5). Here k is in the reciprocal axes of the conventional cell.", "At its size, the gap in r²SCAN+rVV10 is typically 20 to 40% too narrow, by our tests, and can be under half the real one."]}, "run_times": {"relaxation_and_ground_state": ["The learned potential PET-MAD, first guess at the structure, which DFT may not use (6 atoms): 13 s on 4 vCPUs (AMD EPYC).", "r²SCAN+rVV10 single point, 3 runs (6 atoms): from 6 s (98 k-points, spin-polarised) to 7 s (100 k-points, spin-polarised) on 4 vCPUs (AMD EPYC), summing to 19 s.", "r²SCAN+rVV10 relaxation, 3 runs (6 atoms): from 6 s (100 k-points, 4 steps) to 14 s (64 k-points, 12 steps) on 4 vCPUs (AMD EPYC), summing to 31 s.", "r²SCAN+rVV10 relaxation (6 atoms, 432 k-points, 5 steps): 8 s on 16 vCPUs (AMD EPYC).", "r²SCAN+rVV10 single point with band energies, 3 runs (6 atoms, 98 k-points): from 4 s (bands at 12 k-points) to 7 s (bands at 89 k-points) on 4 vCPUs (AMD EPYC), summing to 17 s.", "r²SCAN+rVV10+SOC single point with band energies (6 atoms, 100 k-points, bands at 11 k-points): 7 s on 4 vCPUs (AMD EPYC).", "Together these used 7.9 vCPU-minutes."]}}